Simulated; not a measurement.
{"formula": "ZrCoAl", "space_group": "P-62m", "property": "Bader charges", "method": {"name": "r²SCAN, with Bader's analysis of the density", "program": "our DFT code", "known_error": "In our tests on over 100 crystals, our DFT code's and VASP's mean charges of an element differed by 0.01 e in the median, and by about 0.3 e at most, in perchlorates, where our DFT code's match a calculation with all the electrons."}, "notes": ["Sites are numbered by element in the order of the structure's list, and are given only where an element's atoms differ by 0.05 e or more.", "A Bader charge is not an oxidation state: in a salt it's usually smaller, and in an alloy it also counts how the atoms share the space.", "Our own script averages the atoms' charges, and gives any maximum of the density on a bond between two like atoms of a non-metal or metalloid to those atoms.", "Electrons between the atoms, as in an electride, count as an atom's unless the density has a maximum there.", "The remaining notes are on the crystal's structure and ground state.", "r²SCAN puts the magnetic metals Cr, Fe and Co too low in energy beside many of their compounds, so one that has been made can seem unstable, most of all where that element is among its competing phases.", "r²SCAN can give a metal moments that are too large, or that the real one lacks, and can choose the wrong order."], "caution": "The crystal's structure or ground state is in some doubt; see the notes after the results.", "structure": {"cell": {"a": 7.038, "c": 3.304}, "sites": [["Zr", "3f", 0.407, 0, 0], ["Co", "1a", 0, 0, 0], ["Co", "2d", "1/3", "2/3", 0.5], ["Al", "3g", 0.7452, 0, 0.5]], "relaxed_in": "r²SCAN", "starting_structure": "a calculated one from the Open Quantum Materials Database"}, "values": {"mean_charges_e": {"Zr": 1.41, "Co": -2.27, "Al": 0.87}, "charges_of_unlike_sites_e": {"Co1": -2.98, "Co2": -1.92}, "mean_basin_volumes_Å3": {"Zr": 14.3, "Co": 21.7, "Al": 11.2}}, "ground_state": {"method": "r²SCAN", "program": "our DFT code", "energy_above_hull_meV_per_atom": 9, "magnetic_order": "ferrimagnetic", "kind_of_order_is_decided_in_this_method": false}, "notes_on_the_results": {"notes": ["The remaining notes are on the crystal's structure and ground state.", "The magnetic order is undecided, since most of the net moment is that of Co spins, alone or in chains or layers, on which the other spins' couplings largely cancel, and no order was obtained that differs only in that these alternate."]}, "run_times": {"this_property": ["Our DFT code, r²SCAN single point with Bader charges (9 atoms, 720 k-points, spin-polarised): 31 s on 16 vCPUs (AMD EPYC)."]}}